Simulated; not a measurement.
{"defect": "interstitial O", "place": "2.3 Å into the monoclinic HfO₂ from interface 2, monoclinic HfO₂(001) over amorphous SiO₂", "stack": "monoclinic HfO₂(001) on amorphous SiO₂", "series": ["interstitial O in a stack of monoclinic HfO₂(001) on amorphous SiO₂, by its depth at interface 2, monoclinic HfO₂(001) over amorphous SiO₂"], "model": "The clean cell has 267 atoms and is 11.5 × 11.6 Å in the plane. It repeats 13 Å of monoclinic HfO₂ and 14 Å of amorphous SiO₂, with no vacuum. The periodic stack has 13 Å of monoclinic HfO₂(001), at its own lattice, and 14 Å of amorphous SiO₂, with two abrupt interfaces and no hydrogen. The glass was melted and quenched between the crystal's faces, with springs to keep the crystal whole, on the learned potential NEP89, and then annealed on the learned potential PET-MAD, while a restraint kept the layers from polarising along the normal. This one was chosen from 8 that r²SCAN relaxed, by their energies, gaps, built-in fields and odd coordinations. r²SCAN aged it by keeping whichever of 377 local disturbances lowered it, and relaxed its atoms and its period. It is one model of many possible local structures.", "method": "Plane-wave PAW DFT in our DFT code, with waves that fade out about a cutoff of 510 eV and end at 561, the one k-point (¼, ¼, ¼) and 0.01 eV of Gaussian smearing. The meta-GGA r²SCAN and the screened hybrid HSE06 each relaxed all the atoms, at a fixed lattice. The learned potential PET-MAD, which knows no charge, relaxed 76 starts near this site and proposed 32 forms. Rough neutral single points, and then the relaxed states' orbitals, suggested which charges could be stable with the Fermi level between about -0.2 and 5.9 eV on HSE06's scale below. No charge past ±4 was tried, nor past ±2 in a cell that differs from the clean one only by an O atom or an added H. r²SCAN relaxed the likeliest forms, and some that were built by rule, with the charge +1, 0, −1 or −2. In each charge that it held, it also relaxed any new form among the lowest two that another learned potential found from those forms and 32 or more distortions. That search had two rounds, whose starts and forms are counted together, repeats included. The second had more and other distortions, and handed up to twice as many forms to r²SCAN. HSE06 relaxed the lowest of them and further starts, with the charge +1, 0, −1 or −2. Each charge's lowest state was then solved again, in every functional, with a free spin and a search for lower electronic states. A charge counts only if it stays at the defect. Its periodic images are removed by this study's own solution of Komsa and Pasquarello's model, with a Gaussian charge and a fitted dipole between layers of calculated permittivity, lined up at the far atoms. As a check, HSE06 relaxed each state again in a cell of twice the area, without that search. A layer's band edges are calculated apart, in the same functional on a k-mesh, and lined up by the potential at its inner atoms. They are the bulk material's, and lack a thin layer's confinement, though a monolayer's are those of the lone sheet. A crystal's have r²SCAN's shift from spin–orbit coupling, which nothing else has, and a glass's lie in the tails of its bands. No energy has vibrations or temperature.", "known_errors": "Against 10 measured levels of dangling bonds at Si and SiC under SiO₂, HSE06 was 0.58 eV off on average (28% of the gap). That failed our check, as it did no better between like cases than predicting no change. On Si its +1/0 levels were on average 0.31 eV too low (28%), and its 0/−1 levels 0.13 eV too high (12%). On SiC those of a C adatom over a second-layer C, which may not be the measured centre, were 2.01 eV too high (62%). Against 46 measured levels of main-group defects in bulk crystals, placed in the middle of such stacks' channels, HSE06 gave a value for 43, and was 0.13 eV off on average (7% of the gap). That missed our marks, but beat predicting no change between like cases. Against 24 measured levels of transition metals placed likewise, HSE06 was 0.18 eV off on average (13% of the gap). That passed our check. Against 9 measured levels in insulators, which are less surely assigned, HSE06 gave a value for 7, and was 0.54 eV off on average (8% of the insulator's calculated gap), mostly too low. That missed our marks, but beat predicting no change between like cases. Against 36 measured valence offsets at insulators, HSE06 was 0.73 eV off on average (36% of their size), mostly too low. That missed our marks, but beat predicting no change between like cases. HSE06's isotropic hyperfine couplings were a median of 22% from 9 measured ones. That missed our marks, but beat predicting no change between like cases. This stack's HSE06 barrier for holes from monoclinic HfO₂ into amorphous SiO₂, as a mean over its interfaces, is 0.44 eV (43%) under the median of 2 laboratories' measurements. A 4×4 k-mesh moved r²SCAN's formation energies of seven defects by up to 0.03 eV (about 1%) in a stack on Si that is 12 Å wide, and a Si vacancy's by 0.18 eV (about 5%) in one of 11 Å. The search for forms had one round unless the method says two, and it can miss a lower one, above all in a glass. After one round, a harder search put some charge over 0.1 eV lower in r²SCAN in 18 of 70 random defects, by 0.55 eV on average (19% of those formation energies) and up to 1.3. After two, a third round did so in 8 of 50 others, by 0.47 eV on average (23% of those formation energies) and up to 1.0. A state with fewer than two unpaired electrons had our DFT code's light search for lower electronic states, and its standard one lowered none of 180 such states. In 139 defects, VASP's r²SCAN levels on the same structures differed by 0.02 eV on average (0.8% of the first layer's HSE06 gap).", "notes": ["In HSE06's charge 0 and −1 the added atom has displaced one of the stack's own, which leaves O95 as the interstitial. ", "In HSE06's charge −2 the added atom has pushed one of the stack's own over 2 Å away. The place given is the added atom's, and the trap may lie several Å from it.", "In charge −2 it lies 4.4 Å into the monoclinic HfO₂ from interface 2, monoclinic HfO₂(001) over amorphous SiO₂."], "conventions": "Edges, levels and orbitals count from each functional's own valence edge of monoclinic HfO₂, where that layer comes nearest to the defect. A formation energy has the Fermi level there, and exchanges atoms with O₂ molecules. Atoms keep their numbers in the clean stack. The near atoms' places count from the defect's centre, with z across the layers. Each is at its periodic image nearest that, so a bond may cross the cell's edge. An IAO charge is an atom's charge in our DFT code's intrinsic atomic orbitals. A distortion includes any shift of whole layers against each other, which so small a cell can exaggerate.", "band_edges_eV": {"HSE06": {"monoclinic HfO₂": {"valence": 0.0, "conduction": 5.68}, "amorphous SiO₂": {"valence": -0.6, "conduction": 6.87}}, "HISS": {"monoclinic HfO₂": {"valence": 0.0, "conduction": 6.51}, "amorphous SiO₂": {"valence": -0.66, "conduction": 7.89}}, "TASK": {"monoclinic HfO₂": {"valence": 0.0, "conduction": 5.51}, "amorphous SiO₂": {"valence": -0.53, "conduction": 7.97}}, "r²SCAN": {"monoclinic HfO₂": {"valence": 0.0, "conduction": 4.58}, "amorphous SiO₂": {"valence": -0.49, "conduction": 5.87}}, "G₀W₀ from HSE06, in the bulk crystal, on HSE06's scale, with no like correction to the defect's levels": {"known_error": "G₀W₀'s edges aren't shown to be better than the hybrids'. It has no vertex terms or vibrations, its gap of Si is 1.41 eV, or 26% over the 1.12 measured at room temperature, and a start from r²SCAN made seven crystals' gaps 6 to 15% narrower.", "monoclinic HfO₂": {"valence": -0.84, "conduction": 5.76}}}, "lowest held charges as the Fermi level rises through the gap of monoclinic HfO₂": {"HSE06": ["0", "−2"], "HISS": ["0", "−2"], "TASK": ["0", "−1", "−2"], "r²SCAN": ["0", "−2"]}, "charge_transition_levels": [{"charges": "0/−1", "eV": {"HSE06": 2.31, "HISS": 2.91, "TASK": 1.48, "r²SCAN": 1.33}, "against monoclinic HfO₂": {"in the gap": ["HSE06", "HISS", "TASK", "r²SCAN"]}, "in_HSE06": {"both_charges_can_be_the_lowest": false, "mass_weighted_distortion_angstrom_root_u": 4.8, "note": "The two charges differ in their bonds, so the distortion and any relaxation energy include that rebonding, which may have a barrier.", "from the edges of monoclinic HfO₂, eV": {"over_valence": 2.31, "under_conduction": 3.37}, "from the edges of amorphous SiO₂, eV": {"over_valence": 2.91, "under_conduction": 4.57}, "eV in a cell of twice the area": 2.42}}, {"charges": "0/−2", "eV": {"HSE06": 2.14, "HISS": 2.68, "TASK": 1.5, "r²SCAN": 1.31}, "against monoclinic HfO₂": {"in the gap": ["HSE06", "HISS", "TASK", "r²SCAN"]}, "in_HSE06": {"both_charges_can_be_the_lowest": true, "mass_weighted_distortion_angstrom_root_u": 12.3, "note": "The two charges differ in their bonds, so the distortion and any relaxation energy include that rebonding, which may have a barrier.", "from the edges of monoclinic HfO₂, eV": {"over_valence": 2.14, "under_conduction": 3.54}, "from the edges of amorphous SiO₂, eV": {"over_valence": 2.74, "under_conduction": 4.73}, "eV in a cell of twice the area": 2.2}}, {"charges": "−1/−2", "eV": {"HSE06": 1.98, "HISS": 2.46, "TASK": 1.51, "r²SCAN": 1.29}, "against monoclinic HfO₂": {"in the gap": ["HSE06", "HISS", "TASK", "r²SCAN"]}, "in_HSE06": {"both_charges_can_be_the_lowest": false, "mass_weighted_distortion_angstrom_root_u": 9.8, "note": "The two charges differ in their bonds, so the distortion and any relaxation energy include that rebonding, which may have a barrier.", "from the edges of monoclinic HfO₂, eV": {"over_valence": 1.98, "under_conduction": 3.7}, "from the edges of amorphous SiO₂, eV": {"over_valence": 2.58, "under_conduction": 4.9}, "at the fixed atoms of charge −1": {"vertical_level_eV": 3.85, "relaxation_energy_eV": 1.87}, "at the fixed atoms of charge −2": {"vertical_level_eV": 0.28, "relaxation_energy_eV": 1.7}, "eV in a cell of twice the area": 1.98}}], "U = E(q+1) + E(q−1) − 2E(q), in eV, by q": {"−1": {"HSE06": -0.33, "HISS": -0.44, "TASK": 0.03, "r²SCAN": -0.04}}, "charge_states": [{"charge": "0", "formation_energy_eV": {"HSE06": 1.06, "HISS": 1.02, "r²SCAN": 0.84}, "in_HSE06": {"net_spin_moment_mu_B": 0, "atoms": [{"atom": "O268", "bonds_angstrom": {"Hf14": 2.025, "Hf18": 2.051, "Hf24": 2.17}, "bond_angles_degrees": [103.3, 107.1, 149.0], "iao_charge": -0.75}, {"atom": "Hf5", "bonds_angstrom": {"O212": 1.968, "O112": 2.062, "O128": 2.063, "O223": 2.135, "O110": 2.189, "O251": 2.222, "O95": 2.348}, "iao_charge": 1.56, "iao_charge_in_the_clean_stack": 1.58}, {"atom": "O239", "bonds_angstrom": {"Si159": 1.641, "Si187": 1.644}, "bond_angles_degrees": [127.2], "iao_charge": -0.91, "iao_charge_in_the_clean_stack": -0.89}, {"atom": "Hf8", "bonds_angstrom": {"O143": 1.991, "O126": 2.071, "O113": 2.137, "O102": 2.144, "O234": 2.153, "O95": 2.261, "O87": 2.389}, "iao_charge": 1.59, "iao_charge_in_the_clean_stack": 1.6}, {"atom": "O212", "bonds_angstrom": {"Si187": 1.616, "Hf5": 1.968}, "bond_angles_degrees": [124.3], "iao_charge": -0.86, "iao_charge_in_the_clean_stack": -0.87}, {"atom": "Hf14", "bonds_angstrom": {"O268": 2.025, "O101": 2.032, "O87": 2.14, "O71": 2.145, "O112": 2.17, "O65": 2.173, "O126": 2.249}, "iao_charge": 1.53, "iao_charge_in_the_clean_stack": 1.56}, {"atom": "O95", "bonds_angstrom": {"O87": 1.446, "Hf8": 2.261, "Hf5": 2.348}, "bond_angles_degrees": [76.8, 125.2, 127.9], "iao_charge": -0.41, "iao_charge_in_the_clean_stack": -0.76}, {"atom": "Hf18", "bonds_angstrom": {"O99": 2.049, "O268": 2.051, "O53": 2.105, "O74": 2.124, "O102": 2.162, "O119": 2.274, "O66": 2.276}, "iao_charge": 1.56, "iao_charge_in_the_clean_stack": 1.56}], "new_bonds_angstrom": {"Hf5–O95": 2.35, "Hf8–O87": 2.39, "Hf14–O268": 2.02, "Hf18–O268": 2.05, "Hf19–O87": 2.11, "Hf24–O268": 2.17, "O87–O95": 1.45}, "broken_bonds_angstrom": {"Hf5–O239": 3.37, "Hf8–O212": 3.26, "Hf14–O95": 3.03, "Hf18–O87": 3.97, "Hf24–O87": 4.56}, "largest_move_of_a_host_atom_angstrom": {"within 5 Å": 2.77, "beyond": 0.85}, "included_correction_for_periodic_images_eV": -0.02, "near_atoms_angstrom": {"O268": [0.0, 0.0, 0.0], "Hf14": [-1.79, -0.61, -0.73], "Hf18": [2.01, 0.31, -0.3], "Hf24": [-0.38, 0.98, 1.9], "O65": [-2.26, 0.72, 0.92], "O53": [1.64, 1.21, 1.57], "O87": [-0.74, -2.44, -1.09], "O60": [0.04, -0.85, 2.65], "O126": [-0.7, -0.52, -2.69], "O99": [1.58, 2.19, -0.98], "O66": [2.28, -1.61, 0.9], "O102": [2.03, -1.36, -1.67], "O76": [-0.67, 2.88, 0.68], "O101": [-2.64, 0.96, -1.68], "O71": [-3.01, -1.71, 0.65], "Hf28": [1.0, -2.64, 2.23], "Hf20": [-2.55, 2.61, -0.36], "Hf8": [0.57, -2.11, -3.06], "O74": [3.89, 0.55, 0.64], "O119": [3.43, 0.79, -2.0], "O95": [-1.24, -3.18, -2.24], "O112": [-3.4, -1.52, -1.86], "O113": [1.23, -3.88, -2.06], "O143": [1.94, -1.23, -4.21], "Hf5": [-3.39, -3.12, -3.17], "O234": [0.74, -3.53, -4.66], "O251": [-3.88, -1.29, -4.35], "O212": [-2.06, -3.24, -4.61], "O110": [-4.95, -3.62, -1.72], "O128": [-3.14, -5.11, -2.71], "Si187": [-1.75, -4.59, -5.46], "O223": [-5.03, -3.75, -4.38], "O239": [-3.26, -4.96, -5.99], "Si159": [-4.59, -4.0, -5.96]}}, "change of HSE06's formation energy in a cell of twice the area, eV": -0.04, "higher_forms_without_the_electronic_search": {"HSE06": [{"eV_higher": 0.17, "net_spin_moment_mu_B": 0, "new_bonds_angstrom": {"Hf4–O268": 2.2, "Hf8–O268": 2.29, "Hf14–O268": 2.25, "O126–O268": 1.46}, "broken_bonds_angstrom": {"Hf14–O126": 2.9}}], "r²SCAN": [{"eV_higher": 0.18, "net_spin_moment_mu_B": 0, "new_bonds_angstrom": {"Hf4–O268": 2.2, "Hf8–O268": 2.29, "Hf14–O268": 2.25, "O126–O268": 1.49}, "broken_bonds_angstrom": {"Hf14–O126": 2.91}}, {"eV_higher": 0.47, "net_spin_moment_mu_B": 0, "new_bonds_angstrom": {"Hf5–O95": 2.33, "Hf14–O268": 2.06, "Hf18–O268": 2.03, "Hf19–O87": 2.32, "Hf24–O268": 2.2, "Hf28–O87": 2.19, "O55–O87": 1.48}, "broken_bonds_angstrom": {"Hf5–O239": 3.25, "Hf18–O87": 3.63, "Hf24–O87": 3.52}}, {"eV_higher": 0.55, "net_spin_moment_mu_B": 0, "new_bonds_angstrom": {"Hf4–O99": 2.33, "Hf7–O268": 2.19, "Hf13–O268": 2.17, "Hf18–O268": 2.24, "O99–O268": 1.49}, "broken_bonds_angstrom": {"Hf4–O101": 2.99, "Hf4–O137": 2.88, "Hf13–O99": 3.03}}, {"eV_higher": 0.68, "net_spin_moment_mu_B": 0, "new_bonds_angstrom": {"Hf14–O268": 2.2, "Hf18–O268": 2.17, "O87–O268": 1.49}}, {"eV_higher": 0.76, "net_spin_moment_mu_B": 0, "new_bonds_angstrom": {"Hf9–O268": 2.19, "Hf13–O268": 2.12, "O120–O268": 1.46}, "broken_bonds_angstrom": {"Hf4–O101": 3.44, "Hf13–O120": 3.07}}, {"eV_higher": 0.94, "net_spin_moment_mu_B": 0, "new_bonds_angstrom": {"Hf4–O268": 2.15, "Hf13–O268": 2.2, "O120–O268": 1.43}, "broken_bonds_angstrom": {"Hf4–O101": 3.2, "Hf4–O120": 2.99}}]}}, {"charge": "−1", "formation_energy_eV": {"HSE06": 3.37, "HISS": 3.93, "r²SCAN": 2.17}, "in_HSE06": {"net_spin_moment_mu_B": 1, "atoms": [{"atom": "O268", "bonds_angstrom": {"Hf18": 2.03, "Hf14": 2.05, "Hf24": 2.124}, "bond_angles_degrees": [105.3, 108.6, 144.5], "iao_charge": -0.74}, {"atom": "O95", "bonds_angstrom": {"Hf5": 2.196, "Hf8": 2.223, "Hf19": 2.258}, "bond_angles_degrees": [97.4, 127.4, 133.9], "iao_charge": -0.56, "iao_charge_in_the_clean_stack": -0.76}, {"atom": "O87", "bonds_angstrom": {"Hf14": 2.053, "Hf19": 2.057, "Hf8": 2.312}, "bond_angles_degrees": [100.6, 104.9, 137.4], "iao_charge": -0.65, "iao_charge_in_the_clean_stack": -0.75}, {"atom": "Hf5", "bonds_angstrom": {"O212": 1.973, "O128": 2.065, "O112": 2.073, "O223": 2.183, "O95": 2.196, "O110": 2.207, "O251": 2.243}, "iao_charge": 1.55, "iao_charge_in_the_clean_stack": 1.58}, {"atom": "O239", "bonds_angstrom": {"Si159": 1.643, "Si187": 1.647}, "bond_angles_degrees": [124.5], "iao_charge": -0.91, "iao_charge_in_the_clean_stack": -0.89}, {"atom": "Hf8", "bonds_angstrom": {"O143": 2.032, "O126": 2.053, "O113": 2.121, "O102": 2.185, "O234": 2.19, "O95": 2.223, "O87": 2.312}, "iao_charge": 1.58, "iao_charge_in_the_clean_stack": 1.6}, {"atom": "O212", "bonds_angstrom": {"Si187": 1.612, "Hf5": 1.973}, "bond_angles_degrees": [124.3], "iao_charge": -0.86, "iao_charge_in_the_clean_stack": -0.87}, {"atom": "Hf14", "bonds_angstrom": {"O268": 2.05, "O87": 2.053, "O101": 2.113, "O71": 2.165, "O112": 2.174, "O126": 2.194, "O65": 2.231}, "iao_charge": 1.55, "iao_charge_in_the_clean_stack": 1.56}], "new_bonds_angstrom": {"Hf5–O95": 2.2, "Hf8–O87": 2.31, "Hf14–O268": 2.05, "Hf18–O268": 2.03, "Hf19–O87": 2.06, "Hf24–O268": 2.12}, "broken_bonds_angstrom": {"Hf5–O239": 3.44, "Hf8–O212": 3.36, "Hf14–O95": 3.12, "Hf18–O87": 3.57, "Hf24–O87": 4.24}, "largest_move_of_a_host_atom_angstrom": {"within 5 Å": 2.44, "beyond": 0.97}, "hirshfeld_spins": {"O95": 0.59, "O87": 0.33}, "hyperfine_couplings_MHz": [{"atom": "O95", "isotope": "O-17", "isotropic": -62.3, "principal_values": [-270.9, 41.7, 42.2]}, {"atom": "O87", "isotope": "O-17", "isotropic": -51.1, "principal_values": [-170.4, 8.0, 9.0]}, {"atom": "O212", "isotope": "O-17", "isotropic": -6.0, "principal_values": [-18.4, 0.2, 0.3]}, {"atom": "Hf5", "isotope": "Hf-177", "isotropic": -12.5, "principal_values": [-13.1, -12.5, -12.0]}], "localised_orbitals": [{"eV": 3.59, "spin": "down", "filling": 0.0, "share_on_the_near_atoms": 0.33, "largest_shares": {"O95": 0.53, "O87": 0.29}}], "included_correction_for_periodic_images_eV": -0.06, "near_atoms_angstrom": {"O268": [0.01, 0.2, -0.05], "Hf14": [-1.7, -0.71, -0.73], "Hf18": [2.02, 0.34, -0.3], "Hf24": [-0.38, 1.0, 1.88], "O87": [-0.37, -2.26, -0.83], "O65": [-2.26, 0.69, 0.92], "O53": [1.66, 1.19, 1.6], "O60": [0.0, -0.86, 2.6], "O126": [-0.75, -0.56, -2.7], "O66": [2.28, -1.59, 0.9], "O99": [1.65, 2.26, -0.94], "O102": [2.06, -1.35, -1.65], "O76": [-0.67, 2.89, 0.68], "O101": [-2.59, 0.95, -1.71], "O71": [-2.99, -1.75, 0.66], "Hf28": [0.98, -2.64, 2.2], "Hf20": [-2.53, 2.58, -0.37], "Hf8": [0.51, -2.16, -2.96], "O112": [-3.38, -1.54, -1.84], "O95": [-1.28, -3.33, -2.37], "Hf19": [-0.4, -4.3, -0.53], "O113": [1.28, -3.92, -2.07], "O143": [1.88, -1.27, -4.18], "Hf5": [-3.32, -3.14, -3.16], "O234": [0.7, -3.55, -4.65], "O251": [-3.87, -1.31, -4.32], "O212": [-2.13, -3.25, -4.73], "O110": [-4.93, -3.62, -1.73], "O128": [-3.17, -5.15, -2.73], "Si187": [-1.78, -4.62, -5.51], "O223": [-5.01, -3.78, -4.38], "O239": [-3.29, -5.01, -6.04], "Si159": [-4.59, -4.02, -5.95]}}, "change of HSE06's formation energy in a cell of twice the area, eV": 0.07, "higher_forms_without_the_electronic_search": {"r²SCAN": [{"eV_higher": 0.3, "net_spin_moment_mu_B": 1, "new_bonds_angstrom": {"Hf5–O95": 2.21, "Hf14–O268": 2.09, "Hf18–O268": 2.02, "Hf19–O87": 2.2, "Hf24–O268": 2.18, "Hf28–O87": 2.21}, "broken_bonds_angstrom": {"Hf5–O239": 3.4, "Hf8–O212": 3.01, "Hf18–O87": 3.42, "Hf24–O87": 3.58}}, {"eV_higher": 0.66, "net_spin_moment_mu_B": 1, "new_bonds_angstrom": {"Hf4–O99": 2.14, "Hf7–O268": 2.18, "Hf13–O268": 2.1, "Hf18–O268": 2.15}, "broken_bonds_angstrom": {"Hf4–O101": 3.03, "Hf4–O137": 2.96, "Hf13–O99": 3.2}}, {"eV_higher": 0.69, "net_spin_moment_mu_B": 1, "new_bonds_angstrom": {"Hf4–O268": 2.14, "Hf7–O268": 2.18, "Hf18–O268": 2.1}, "broken_bonds_angstrom": {"Hf4–O101": 3.03, "Hf4–O137": 2.96}}, {"eV_higher": 0.84, "net_spin_moment_mu_B": 1, "new_bonds_angstrom": {"Hf4–O268": 2.13, "Hf14–O268": 2.19, "Hf18–O268": 2.23}}, {"eV_higher": 0.94, "net_spin_moment_mu_B": 1, "new_bonds_angstrom": {"Hf14–O268": 2.12, "Hf18–O268": 2.06, "Hf24–O268": 2.26, "Hf28–O87": 2.24}, "broken_bonds_angstrom": {"Hf18–O87": 3.17}}, {"eV_higher": 1.06, "net_spin_moment_mu_B": 1, "new_bonds_angstrom": {"Hf4–O268": 2.53, "Hf14–O268": 2.14, "Hf18–O268": 2.09, "Hf28–O87": 2.76}}]}}, {"charge": "−2", "formation_energy_eV": {"HSE06": 5.35, "HISS": 6.39, "r²SCAN": 3.47}, "in_HSE06": {"net_spin_moment_mu_B": 0, "atoms": [{"atom": "O268", "bonds_angstrom": {"Hf18": 2.017, "Hf14": 2.096, "Hf24": 2.127}, "bond_angles_degrees": [105.0, 111.3, 133.7], "iao_charge": -0.75}, {"atom": "Hf5", "bonds_angstrom": {"O212": 1.988, "O128": 2.048, "O112": 2.076, "O95": 2.141, "O110": 2.221, "O223": 2.272, "O251": 2.288}, "iao_charge": 1.56, "iao_charge_in_the_clean_stack": 1.58}, {"atom": "O239", "bonds_angstrom": {"Si187": 1.642, "Si159": 1.643}, "bond_angles_degrees": [126.5], "iao_charge": -0.91, "iao_charge_in_the_clean_stack": -0.89}, {"atom": "Hf8", "bonds_angstrom": {"O143": 2.001, "O126": 2.017, "O113": 2.06, "O234": 2.135, "O102": 2.178, "O95": 2.404}, "iao_charge": 1.6, "iao_charge_in_the_clean_stack": 1.6}, {"atom": "O212", "bonds_angstrom": {"Si187": 1.614, "Hf5": 1.988}, "bond_angles_degrees": [123.4], "iao_charge": -0.88, "iao_charge_in_the_clean_stack": -0.87}, {"atom": "Hf18", "bonds_angstrom": {"O268": 2.017, "O99": 2.057, "O53": 2.114, "O74": 2.158, "O102": 2.177, "O66": 2.287, "O119": 2.29}, "iao_charge": 1.56, "iao_charge_in_the_clean_stack": 1.56}, {"atom": "O87", "bonds_angstrom": {"Hf14": 2.015, "Hf19": 2.082, "Hf28": 2.269}, "bond_angles_degrees": [96.4, 112.2, 139.0], "iao_charge": -0.76, "iao_charge_in_the_clean_stack": -0.75}, {"atom": "Hf24", "bonds_angstrom": {"O60": 2.031, "O53": 2.065, "O65": 2.111, "O70": 2.127, "O268": 2.127, "O76": 2.218, "O80": 2.329}, "iao_charge": 1.53, "iao_charge_in_the_clean_stack": 1.55}], "new_bonds_angstrom": {"Hf5–O95": 2.14, "Hf14–O268": 2.1, "Hf18–O268": 2.02, "Hf19–O87": 2.08, "Hf24–O268": 2.13, "Hf28–O87": 2.27}, "broken_bonds_angstrom": {"Hf5–O239": 3.45, "Hf8–O212": 3.18, "Hf18–O87": 3.33, "Hf24–O87": 3.71}, "largest_move_of_a_host_atom_angstrom": {"within 5 Å": 2.22, "beyond": 0.83}, "included_correction_for_periodic_images_eV": 0.02, "near_atoms_angstrom": {"O268": [-0.03, 0.31, -0.14], "Hf14": [-1.52, -1.02, -0.78], "Hf18": [1.98, 0.33, -0.32], "Hf24": [-0.41, 1.01, 1.83], "O87": [-0.12, -2.22, 0.03], "O65": [-2.28, 0.65, 0.92], "O53": [1.64, 1.16, 1.59], "O60": [-0.07, -0.85, 2.57], "O126": [-0.6, -0.62, -2.67], "O66": [2.32, -1.59, 0.86], "O99": [1.7, 2.28, -0.91], "O102": [2.06, -1.35, -1.7], "O76": [-0.68, 2.88, 0.67], "O101": [-2.48, 0.9, -1.76], "Hf28": [0.85, -2.6, 2.05], "Hf20": [-2.51, 2.49, -0.37], "O71": [-2.98, -1.85, 0.69], "O95": [-1.33, -2.97, -1.98], "Hf8": [0.62, -2.16, -3.12], "O74": [3.9, 0.57, 0.64], "O80": [-1.9, 0.55, 3.56], "O119": [3.45, 0.8, -2.02], "O112": [-3.42, -1.49, -1.79], "O70": [-0.33, 2.58, 3.27], "Hf19": [-0.43, -4.22, -0.46], "O113": [1.22, -3.84, -2.09], "O143": [2.02, -1.28, -4.25], "Hf5": [-3.18, -3.13, -3.04], "O251": [-3.78, -1.3, -4.28], "O212": [-1.97, -3.23, -4.61], "O234": [0.8, -3.57, -4.71], "O110": [-4.87, -3.64, -1.7], "O128": [-3.09, -5.14, -2.67], "Si187": [-1.72, -4.59, -5.45], "O223": [-4.96, -3.77, -4.31], "O239": [-3.23, -4.96, -5.97], "Si159": [-4.56, -3.99, -5.87]}}, "change of HSE06's formation energy in a cell of twice the area, eV": 0.07, "higher_forms_without_the_electronic_search": {"r²SCAN": [{"eV_higher": 0.76, "net_spin_moment_mu_B": 0, "new_bonds_angstrom": {"Hf14–O268": 2.04, "Hf18–O268": 2.01, "Hf24–O268": 2.33, "Hf28–O87": 2.03, "Hf37–O60": 2.29}, "broken_bonds_angstrom": {"Hf18–O87": 3.44, "Hf37–O129": 3.07}}, {"eV_higher": 0.85, "net_spin_moment_mu_B": 0, "new_bonds_angstrom": {"Hf4–O268": 2.24, "Hf14–O268": 2.08, "Hf18–O268": 2.02, "Hf28–O87": 2.31}, "broken_bonds_angstrom": {"Hf5–O239": 2.85}}, {"eV_higher": 0.98, "net_spin_moment_mu_B": 0, "new_bonds_angstrom": {"Hf4–O268": 2.16, "Hf7–O268": 2.13, "Hf13–O268": 2.3, "Hf18–O268": 2.15, "Hf27–O99": 2.31}, "broken_bonds_angstrom": {"Hf4–O137": 3.11, "Hf7–O99": 3.05}}, {"eV_higher": 1.04, "net_spin_moment_mu_B": 0, "new_bonds_angstrom": {"Hf4–O268": 2.02, "Hf7–O268": 2.1, "Hf18–O268": 2.06}, "broken_bonds_angstrom": {"Hf4–O101": 3.09, "Hf4–O137": 3.05}}]}}], "to_add_to_HSE06's_formation_energies_eV": {"with O from monoclinic HfO₂ that is in equilibrium with the element Hf": 5.45}, "charges_tried_and_not_held": {"HSE06": {"+1": "the charge or a change of bonds went elsewhere in the stack"}, "r²SCAN": {"+1": "a hole lay in the stack's own filled states, wholly or in part"}}, "agreement_of_the_functionals": {"formation_energies_of_one_sign": "3 of 3"}, "run_times": ["r²SCAN relaxation in our DFT code, 17 runs (267 to 268 atoms): 128 to 1,179 s each on 16 vCPUs (AMD EPYC, Intel Xeon, Intel Xeon 6975P-C).", "search of the defect's forms with the learned potential PET-MAD, 2 runs (268 atoms): 570 to 602 s each on 16 vCPUs (AMD EPYC).", "r²SCAN single point with a search for lower states in our DFT code, 4 runs (267 to 268 atoms): 174 to 489 s each on 32 vCPUs (AMD EPYC, Intel Xeon).", "r²SCAN rough single points on the proposed forms in our DFT code, 5 runs (268 atoms): 190 to 429 s each on 16 vCPUs (AMD EPYC, AMD EPYC 9755, Intel Xeon, Intel Xeon 6975P-C).", "relaxations with a learned potential, and not DFT, 6 runs (268 atoms): 10 to 20 s each on one shared H100.", "r²SCAN relaxation in our DFT code, 17 runs (267 to 268 atoms): 14 to 41 s each on one H100.", "r²SCAN single point with a search for lower states in our DFT code, 2 runs (268 atoms): 18 to 20 s each on one H100.", "HSE06 relaxation in our DFT code (267 atoms): 445 s on 32 vCPUs (AMD EPYC).", "HSE06 single point with a search for lower states in our DFT code (267 atoms): 61 s on one H200.", "HSE06 relaxation in our DFT code, 10 runs (268 to 535 atoms): 22 to 265 s each on one H100.", "HSE06 single point with a search for lower states in our DFT code, 5 runs (268 atoms): 65 to 75 s each on one H100.", "HISS single point with a search for lower states in our DFT code, 3 runs (268 atoms): 77 to 109 s each on one H100.", "HISS single point with a search for lower states in our DFT code (267 atoms): 89 s on one H200.", "TASK single point with a search for lower states in our DFT code, 3 runs (268 atoms): 19 to 26 s each on one H100.", "TASK single point with a search for lower states in our DFT code (267 atoms): 20 s on one H200."]}